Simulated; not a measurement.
{"formula": "Cs4ZnO3", "space_group": "P2_1/c", "property": "relaxed structure and formation energy", "method": {"name": "r²SCAN+rVV10", "program": "dft", "known_error": "On compounds with a large volume per atom in our tests, it missed measured formation enthalpies by 0.06 eV per atom and volumes by 1.7% on average. Its competing phases and elements may have used one too. Put on one zero, their energies agreed within 0.13 meV per atom in nine of ten, but about one magnetic run in fifty ended in another state."}, "notes": ["A learned potential took the relaxation's first steps, and DFT finished it. No distortion of lower symmetry was looked for, except any that an order of spins or orbitals brings, so the crystal may be unstable against one.", "The hull is built from a list of measured and predicted phases of these elements, in the same method. Most of those were relaxed by a learned potential and then loosely by DFT, which in a few left the potential's cell as it was.", "A label such as Cs1 counts that element's sites, in the structure's order.", "The formation energy is relative to bcc Cs, hcp Zn and O₂ molecules.", "Our list of phases has no other structure of this formula, so none was compared.", "The gap of an oxide of Zn, Cd, In or tetravalent Sn in r²SCAN+rVV10 is often half the real one."], "values": {"formation_energy_eV_per_atom": -1.415, "energy_above_hull_meV_per_atom": 0, "cohesive_energy_eV_per_atom": 3.08, "band_gap_eV": 2.35, "gap_is_direct": false, "least_direct_gap_eV": 2.46, "density_g_per_cm3": 5.24, "volume_Å3_per_atom": 25.54, "magnetic_order": "none", "dimensions_of_bonding": 3, "is_polar": false, "nearest_neighbours_Å": {"Zn–O": 1.89, "Cs–O": 2.86}, "neighbours": {"Cs1": "5 O (3 at 2.96 to 2.99 and 2 at 3.49 to 3.63 Å), 1 Zn at 3.41 Å and 1 Cs at 3.62 Å", "Cs2": "4 O (3 at 2.86 to 3.00 and 1 at 3.56 Å) and 2 Zn at 3.33 and 3.49 Å [CsO₄, all to one side, with angles of 68 to 161°; 1 more O at 3.98 Å]", "Cs3": "4 O (2 at 2.88, 1 at 3.10 and 1 at 3.20 Å) [CsO₄, with angles of 97, 99, 100 and 152°; 2 more O at 3.77 to 3.85 Å]", "Cs4": "4 O at 2.90 to 3.00 Å [CsO₄, with angles of 69 to 142°]", "Zn": "3 O (2 at 1.89 and 1 at 1.90 Å) [ZnO₃ trigonal plane]", "O1 and O2": "1 Zn at 1.89 Å and 6 Cs (5 at 2.88 to 3.20 and 1 at 3.49 to 3.63 Å)", "O3": "1 Zn at 1.90 Å and 5 Cs (4 at 2.86 to 2.96 and 1 at 3.56 Å)"}, "lowest_mixture_of_other_formulas": [{"formula": "Cs6Zn2O5", "space_group": "Cm", "share_of_atoms": 0.812, "formation_energy_eV_per_atom": -1.431, "structure_is_from": "OQMD"}, {"formula": "Cs2O", "space_group": "R-3m", "share_of_atoms": 0.188, "formation_energy_eV_per_atom": -1.195, "structure_is_from": "the Materials Project"}], "energy_above_that_mixture_meV_per_atom": -28}, "structure": {"cell": {"a": 7.057, "b": 18.32, "c": 6.971, "beta": 114.91}, "sites": [["Cs", "4e", 0.153, 0.0756, 0.1557], ["Cs", "4e", 0.2067, 0.6976, 0.1745], ["Cs", "4e", 0.2979, 0.5008, 0.2047], ["Cs", "4e", 0.3258, 0.196, 0.7881], ["Zn", "4e", 0.2857, 0.6163, 0.7865], ["O", "4e", 0.035, 0.5933, 0.8096], ["O", "4e", 0.3086, 0.6004, 0.5286], ["O", "4e", 0.4905, 0.161, 0.4825]], "relaxed_in": "r²SCAN+rVV10", "before_relaxation": {"source": "a calculated one from the Materials Project", "space_group": "P2_1/c", "cell": {"a": 7.171, "b": 18.659, "c": 7.069, "beta": 115.7}, "sites": [["Cs", "4e", 0.1539, 0.0754, 0.1548], ["Cs", "4e", 0.2116, 0.696, 0.1774], ["Cs", "4e", 0.2933, 0.5006, 0.2077], ["Cs", "4e", 0.3274, 0.1949, 0.7838], ["Zn", "4e", 0.2865, 0.6167, 0.7884], ["O", "4e", 0.0388, 0.5928, 0.8108], ["O", "4e", 0.3093, 0.5985, 0.5337], ["O", "4e", 0.4929, 0.164, 0.484]]}}, "notes_on_the_results": {"notes": ["The relaxed crystal is itself among the listed phases, one from the Materials Project, and the Materials Project or the COD lists a sample in its space group.", "No moments survive from a start with parallel spins.", "The band gap is indirect, from a point near k = (0.5, 0, −0.17) to Γ. The least direct gap lies at Γ. Here k is in the reciprocal axes of the conventional cell."]}, "run_times": {"relaxation_and_ground_state": ["The learned potential PET-MAD, first guess at the structure, which DFT may not use (32 atoms): 14 s on 4 vCPUs (Intel Xeon).", "r²SCAN+rVV10 single point, 2 runs (32 atoms): 18 s (12 k-points, spin-polarised) and 24 s (60 k-points) on 16 vCPUs (AMD EPYC).", "r²SCAN+rVV10 relaxation (32 atoms, 12 k-points, 6 steps): 23 s on 16 vCPUs (AMD EPYC).", "r²SCAN+rVV10 single point with band energies, 3 runs (32 atoms, 12 k-points): from 12 s (bands at 17 k-points) to 29 s (bands at 43 k-points) on 16 vCPUs (AMD EPYC), summing to 62 s.", "Together these used 35 vCPU-minutes."]}}